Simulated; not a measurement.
{"formula": "ZnP2", "space_group": "P4_32_12", "property": "point defect", "of": {"defect": "C on P's site", "site": ["P", "8b", 0.0087, 0.0178, 0.374]}, "method": {"name": "r²SCAN supercell at one k-point, searched from several starting structures in PBEsol, corrected for its size, and set against HSE06's band edges", "program": "VASP 6.6.1, with our DFT code for the band edges and the permittivity, and pydefect 0.10.1 for the correction", "known_error": "Twenty-four acceptors' levels were 0.26 eV from measured ones on average, and mostly too deep; formation energies were 0.5 eV off for Schottky and Frenkel pairs, nearly all in halides, and a like calculation of neutral oxygen vacancies was 0.8 eV off."}, "notes": ["Only the nearest neighbours are listed, so longer bonds may be left out.", "The remaining notes are on the crystal's structure and ground state.", "The gap in r²SCAN is typically 20 to 30% too narrow, by our tests."], "structure": {"cell": {"a": 5.059, "c": 18.432}, "sites": [["Zn", "8b", 0.1374, 0.3457, 0.1991], ["P", "8b", 0.0087, 0.0178, 0.374], ["P", "8b", 0.1808, 0.6967, 0.441]], "relaxed_in": "r²SCAN", "starting_structure": "a measured one from the Crystallography Open Database"}, "values": {"host_band_gap_eV": 2.15, "stable_charges": [0, -1], "transition_levels": [{"charges": "0/-1", "above_valence_band_eV": 0.54, "below_conduction_band_eV": 1.61}], "formation_energy_with_fermi_level_at_valence_band_top_eV": {"+1": 2.88, "0": 2.52, "-1": 3.06}, "formation_energy_with_fermi_level_in_mid_gap_eV": 1.99, "growth_for_these_energies": {"favours_the_defect": "most", "chemical_potentials_from_elements_at_0_K_eV": {"C": 0.0, "P": -0.4}, "in_equilibrium_with": ["elemental C", "solid Zn₃P₂ from the Materials Project"]}, "unpaired_electrons": {"0": 1, "-1": 0}, "capture_of_a_carrier": {"charge_before": 0, "captures": "electron", "zero_phonon_line_eV": 1.61, "relaxation_energy_eV": 0.16, "mean_phonon_energy_meV": 49, "huang_rhys_factor": 3.2, "classical_barrier_to_nonradiative_capture_eV": 3.4, "emission_peak_if_radiative_eV": 1.45, "emission_width_at_300_K_eV": 0.24}}, "ground_state": {"method": "r²SCAN", "program": "our DFT code", "energy_above_hull_meV_per_atom": 0, "magnetic_order": "none"}, "notes_on_the_results": {"notes": ["Charges from +1 to −1 were calculated, in a supercell of 96 atoms whose images lie 10.1 Å apart. There, at one mean-value k-point, away from Γ, VASP relaxed ten defect structures with PBEsol, and then, with r²SCAN, the best at each charge that the defect held. A relaxation stops, often at its first step in the second functional, once it is predicted to gain under 4 meV more in the first or 8 meV in the second, and that gain is counted. One that runs out of steps may have up to 50 meV left. The size correction (after Kumagai and Oba) uses a static permittivity of 9.5 to 10.2 by axis. Of two sites it is on the one that is lowest at a charge of −1, by 0.10 eV in PBEsol. Its other charges were started only there, and on another site its levels may differ.", "Aligned by the mean electrostatic potential, HSE06's valence-band top lies 0.30 eV below r²SCAN's, and its conduction-band bottom 0.20 eV above r²SCAN's, whose gap is 1.65 eV with the supercell's settings. Unless it is said below, a deep level stays put while those edges move, so its depth changes by that edge's shift.", "No positive state was found to be stable in the gap (though the crossing (+1/0) lies only 0.36 eV inside the valence band).", "At a charge of −1, it has 2 P at 1.82 to 1.85 Å and 2 Zn at 2.09 Å, where P had 2 P at 2.17 to 2.22 Å and 2 Zn at 2.38 Å. At a charge of 0, with one unpaired electron and 39% of the atoms' spin on one C and one P, it has 2 P at 1.82 Å and 2 Zn at 2.12 to 2.18 Å, where P had 2 P at 2.17 to 2.22 Å and 2 Zn at 2.38 Å.", "At a charge of +1 it or the atoms near it can rearrange, but the best such structure that was found misses being stable by 0.36 eV where it comes nearest: it has 3 P at 1.85 to 1.92 Å and 1 Zn at 2.12 Å, where P had 2 P at 2.17 to 2.22 Å and 2 Zn at 2.38 Å (of which 1 Zn is now 3.66 Å away), and lies 0.9 Å off the site, and one P atom has moved 1.0 Å towards the defect's site.", "At a charge of 0 the defect can capture an electron from the conduction-band bottom, which frees 1.61 eV. The atoms then move, by 1.3 amu^½ Å in mass-weighted distance, and give 0.16 eV to phonons, so the emission peaks at 1.45 eV. By the forces that set off that motion, the phonons' mean energy is 49 meV, and so the Huang–Rhys factor is 3.2. That makes the band 0.21 eV wide at half its height in the cold, and 0.24 eV at 300 K. The two states' parabolas cross 3.4 eV up, which is the classical barrier to capture without light. Any error in HSE06's gap passes into these energies. Stiff modes rule the phonons' mean energy, so the Huang–Rhys factor is a lower bound. In our tests in GaN, this method's emission peaks were 0.15 to 0.9 eV too low."]}, "run_times": {"this_property": ["Our DFT code, r²SCAN single point (24 atoms, 32 k-points): 16 s on 4 vCPUs (AMD EPYC).", "Our DFT code, HSE06 single point with band energies (24 atoms, 36 k-points, bands at 1 k-point): 2.8 min on 16 vCPUs (AMD EPYC).", "Our DFT code, r²SCAN single point with band energies (24 atoms, 36 k-points, bands at 4 k-points): 17 s on 4 vCPUs (AMD EPYC).", "Our DFT code, r²SCAN DFPT Γ-point phonons, permittivity and Born charges with their ground state (24 atoms, 32 k-points, further k-points of its own for the field's response): 2.4 min on 16 vCPUs (AMD EPYC).", "pydefect, finite-size charge corrections, 11 runs: 2 to 3 s each on 4 vCPUs, summing to 29 s.", "Its runs, timed or not, include those on the perfect crystal, and any on an element, but not those behind its hull of competing phases."]}}